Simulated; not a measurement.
{"formula": "TaFe4Pt", "space_group": "F-43m", "property": "optical response and colour of a metal", "method": {"name": "r²SCAN", "program": "dft", "known_error": "In our tests on 21 metals, its reflectance near 633 nm missed the measured one by 4 percentage points in the median, but by 19 to 28 in copper, TiN and AuAl₂, and in an earlier test by 38 in VN."}, "notes": ["The spectrum is that of independent particles, without local fields or spin–orbit coupling. The free electrons' damping isn't calculated, but taken as 0.1 eV. The transitions between bands are smeared by 0.1 eV, and their lifetimes, which would smooth peaks and dips, are left out.", "A reflectance is a flat surface's at normal incidence, and the colour is that of its mirror reflection in daylight. They and ε are means over polarisations. The film is free-standing and has that mean ε, and the sunlight is AM1.5G. The sphere is far smaller than the wavelength, and a value for a range is a mean over photon energy.", "These are the figures of the magnetic order that is given, and can change much with that order. The plasma energy and colour can be far off if the moments are false.", "The lowest plasmon is taken as the first energy at which ε₁ rises through zero with an ε₂ under 2, or under 5 if that zero is sharp. The strongest peak of energy loss can lie far higher. Over 8 eV ε₁ often grazes zero, so the plasmon can be many eV wide, and another zero could have counted. Its energy hasn't been tested against measurement.", "The remaining notes are on the crystal's structure and ground state.", "r²SCAN puts the magnetic metals Cr, Fe and Co too low in energy beside many of their compounds, so one that has been made can seem unstable, most of all where that element is among its competing phases.", "r²SCAN can give a metal moments that are too large, or that the real one lacks, and can choose the wrong order."], "structure": {"cell": {"a": 6.785}, "sites": [["Ta", "4a", 0, 0, 0], ["Fe", "16e", 0.6259, 0.6259, 0.6259], ["Pt", "4c", 0.25, 0.25, 0.25]], "relaxed_in": "r²SCAN", "starting_structure": "a calculated one from the Alexandria database"}, "values": {"unscreened_plasma_energy_of_free_electrons_eV": 2.97, "lowest_plasmon_eV": 16.95, "interband_onset_eV": null, "reflectance_percent": {"450 nm": 58, "550 nm": 59, "633 nm": 59, "650 nm": 60}, "permittivity_at_633_nm": {"ε1": -0.76, "ε2": 27}, "interband_ε2": {"0.5 eV": 82, "0.75 eV": 88, "1 eV": 57, "1.25 eV": 39, "1.5 eV": 35, "2 eV": 27, "3 eV": 13, "5 eV": 11}, "plasmonic_quality_−ε1/ε2_at_633_nm": 0.03, "colour_CIELAB": {"L*": 81, "a*": 0, "b*": 1, "C*": 1}, "sunlight_absorbed_by_an_opaque_piece_percent": 38, "daylight_through_a_10_nm_film_percent": 17, "absorption_of_a_small_sphere_in_water_um2_per_um3": {"400 to 700 nm": 13, "700 to 1350 nm": 3.8}, "mean_interband_ε2_from_800_to_2500_nm": 61}, "ground_state": {"method": "r²SCAN", "program": "dft", "energy_above_hull_meV_per_atom": 28, "magnetic_order": "ferrimagnetic"}, "notes_on_the_results": {"notes": ["The DFT code found the electrons' ground state again for the spectrum, with its own PAW datasets, at the structure that an earlier build had relaxed. The spectrum's ε₁ includes, at each photon energy, the part from the empty bands above those that are summed, and from the atoms' cores where their datasets allow that.", "The mean ε₁ first rises through zero at 0.27 eV, but with an ε₂ of 76 that is too damped to count as a plasmon. The lowest zero that is sharp, or has little loss, is the plasmon at 16.95 eV.", "Up to 8 eV, the mean ε₂ of the transitions between bands has local peaks of 98 at 0.6 eV and 16 at 3.6 eV. It is already over 1 at 0.3 eV, the lowest energy that is looked at, so no onset is given. A clear window, in which it stays under 1 just above the plasmon, is looked for only where the plasmon lies under 5 eV.", "The absorption of a small sphere of it in water has no strong, clear peak between 0.5 and 5 eV, but rises to 48 μm² per μm³ by 5 eV. The sphere's plasmon needs ε₁ near −3.5 and a small ε₂.", "ε₁ only grazes zero at the plasmon of 16.95 eV, so a small change in ε₁ would remove that crossing. At energies just above the plasmon it stays under 0.05, and it turns negative again at 17.31 eV. Its widest positive stretch after that is from 20.17 eV to the spectrum's end, at 24.00 eV."]}, "run_times": {"this_property": ["r²SCAN single point with independent-particle optics (6 atoms, 11×11×11 k-mesh, 56 empty bands, k·p interpolation between the k-points, spin-polarised): 2.0 min on 16 vCPUs (Intel Xeon)."]}}